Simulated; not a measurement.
{"formula": "BaZnP2O7", "space_group": "P-1", "property": "point defect", "of": {"defect": "O vacancy", "site": ["O", "2i", 0.0677, 0.8857, 0.2974]}, "method": {"name": "HSE06 supercell at one k-point, with the atoms held where r²SCAN left them after a search in PBEsol, and corrected for its size", "program": "VASP 6.6.1, with our DFT code for the band gap and the permittivities, and pydefect 0.10.1 for the correction", "known_error": "Seven anion vacancies' levels were 0.5 eV from measured ones on average."}, "notes": ["Only the nearest neighbours are listed, so longer bonds may be left out.", "The remaining notes are on the crystal's structure and ground state.", "The gap in r²SCAN is typically 20 to 30% too narrow, by our tests."], "caution": "Some of these results are doubtful; see the notes after them.", "values": {"host_band_gap_eV": 6.51, "stable_charges": [2, 0, -1, -2], "transition_levels": [{"charges": "+2/0", "above_valence_band_eV": 3.11, "below_conduction_band_eV": 3.4}, {"charges": "0/-1", "above_valence_band_eV": 6.29, "below_conduction_band_eV": 0.22}, {"charges": "-1/-2", "above_valence_band_eV": 6.3, "below_conduction_band_eV": 0.2}]}, "structure": {"cell": {"a": 5.311, "b": 7.357, "c": 7.595, "alpha": 102.57, "beta": 92.5, "gamma": 94.11}, "sites": [["Ba", "2i", 0.2018, 0.2765, 0.4317], ["Zn", "2i", 0.2007, 0.1119, 0.8946], ["P", "2i", 0.2972, 0.7689, 0.2855], ["P", "2i", 0.2949, 0.6887, 0.8998], ["O", "2i", 0.0677, 0.8857, 0.2974], ["O", "2i", 0.1112, 0.8447, 0.9061], ["O", "2i", 0.2153, 0.5218, 0.7534], ["O", "2i", 0.2702, 0.6275, 0.0901], ["O", "2i", 0.2951, 0.6521, 0.426], ["O", "2i", 0.4315, 0.2311, 0.1031], ["O", "2i", 0.4559, 0.1087, 0.7033]], "relaxed_in": "r²SCAN", "starting_structure": "a measured one from the Crystallography Open Database"}, "ground_state": {"method": "r²SCAN", "program": "our DFT code", "energy_above_hull_meV_per_atom": 0, "magnetic_order": "none"}, "notes_on_the_results": {"notes": ["Charges from +2 to −2 were calculated, in a supercell of 88 atoms whose images lie 10.3 Å apart. There, at one mean-value k-point, away from Γ, VASP relaxed twelve defect structures with PBEsol, and then, with r²SCAN, the best at each charge that the defect held. A relaxation stops, often at its first step in the second functional, once it is predicted to gain under 4 meV more in the first or 8 meV in the second, and that gain is counted. One that runs out of steps may have up to 50 meV left. The size correction (after Kumagai and Oba) uses a static permittivity of 7.0 to 10.5 by axis. Of three sites it is on the one that is lowest at a charge of +2, by 1.14 and 2.13 eV in PBEsol. Its other charges were started only there, and on another site its levels may differ. Of the seven sites that O has, only three were calculated.", "VASP then ran HSE06 on five of the defect's structures and on the perfect cell, with the atoms held. Those are the states that were stable in r²SCAN or might become so, and the hybrid hasn't tested any other charge. The valence-band top is the perfect cell's highest level, moved by r²SCAN's step from its k-point to the true top, and the gap of 6.5 eV is HSE06's by our DFT code.", "As the Fermi level rises through the gap, the defect's charge goes from +2 to 0, then −1, then −2. (+2/0) lies 3.11 eV above the valence-band top and 3.40 eV below the conduction-band bottom. It takes more than one electron at once (negative U), and there the charge +1 lies 1.01 eV higher. (0/−1) lies 6.29 eV above the valence-band top and 0.22 eV below the conduction-band bottom. (−1/−2) lies 6.30 eV above the valence-band top and 0.20 eV below the conduction-band bottom.", "Counting from the valence-band top, the study from r²SCAN's energies, in the same gap, has (+2/0) at 2.97 eV; (0/−1) at 6.18 eV; (−1/−2) at 6.31 eV.", "At a charge of +2, one P atom nearby moves 1.2 Å away from the site, and then has 4 O at 1.48 to 1.66 Å. At a charge of 0, its nearest P (at first 1.54 Å away) moves about 0.35 Å inwards. At a charge of −1, with one unpaired electron and 52% of the atoms' spin on one Zn, its nearest P (at first 1.54 Å away) moves about 0.3 Å inwards. At a charge of −2, its nearest P (at first 1.54 Å away) moves about 0.15 Å inwards.", "That near the conduction-band bottom, and at so high a charge, (−1/−2) may not lie in the gap at all, given the error of the correction for the cell's size.", "The charge −1 is stable by only 0.01 eV, which is within this method's error, so it may not be stable at all. In the study in r²SCAN, the last electron at a charge of −1 and −2 is bound hardly more deeply, if at all, than one that traps itself in the perfect crystal, which gains 0.44 eV with its self-interaction avoided. So it may belong or pass to the host, and those charges may not be stable. HSE06 often makes so wide a gap too narrow, by a few tenths of an eV or, in the widest, by over 2 eV, so levels may lie further from one edge or both than is given, and one just inside the true gap may be missed."]}, "run_times": {"this_property": ["Our DFT code, r²SCAN single point (22 atoms, 36 k-points): 15 s on 4 vCPUs (AMD EPYC).", "Our DFT code, HSE06 single point with band energies (22 atoms, 24 k-points, bands at 1 k-point): 89 s on 16 vCPUs (AMD EPYC).", "Our DFT code, r²SCAN single point with band energies (22 atoms, 72 k-points, bands at 4 k-points): 10 s on 16 vCPUs (AMD EPYC).", "Our DFT code, r²SCAN DFPT Γ-point phonons, permittivity and Born charges with their ground state (22 atoms, 36 k-points, further k-points of its own for the field's response): 50 s on 16 vCPUs (AMD EPYC).", "pydefect, finite-size charge corrections, 18 runs: 2 to 3 s each on 4 vCPUs, summing to 42 s.", "Its runs, timed or not, include those on the perfect crystal, and the semilocal search for the defect's structures."]}}